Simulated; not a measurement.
{"formula": "KLiFe2Cl8", "space_group": "C2/m", "property": "magnetic ordering temperature, exchange couplings and magnons", "method": {"name": "r²SCAN+U+rVV10 (U = 2.5 eV on Fe) fit to collinear orders' energies, with a classical Monte Carlo", "program": "The DFT code and UppASD 6.0.2", "known_error": "On oxides and fluorides with a U it was mostly too low, and came within a quarter of the measured ordering temperature for 7 of 9 in our first test but only 1 of 11 in a second, where it gave 0.1 to 2 times the measured one, and it was far too high for a ferromagnetic iodide."}, "notes": ["These values belong to the calculated collinear order, which may well not be the real one, and another order would have others.", "The couplings are from the energies of collinear orders, with the relaxed crystal held. 19 runs were made, in cells of up to 24 atoms. The k-meshes have 16 to 36 points.", "The Curie–Weiss temperature is much rougher than an ordering temperature, and can have the wrong sign where couplings compete.", "A coupling's neighbours are the number of such pairs that an atom of its first site has, on average.", "With the same couplings, quantum spins S would have mean-field and Curie–Weiss temperatures (S + 1)/S times as large as these classical ones.", "With a U the couplings and magnons may still be too strong. Classical spins order too low, which can hide that in the temperature.", "The remaining notes are on the crystal's structure and ground state.", "In our tests on five chlorides and bromides, the gap in r²SCAN with a U was up to 1.5 eV too narrow.", "r²SCAN+U+rVV10 can choose the wrong magnetic order, or give one to a crystal that really has none."], "caution": "Some of these results are doubtful; see the notes after them.", "structure": {"cell": {"a": 10.094, "b": 7.165, "c": 8.879, "beta": 97.8}, "sites": [["K", "2a", 0, 0, 0], ["Li", "2c", 0, 0, 0.5], ["Fe", "4i", 0.3923, 0, 0.7158], ["Cl", "4i", 0.2476, 0, 0.508], ["Cl", "4i", 0.3094, 0, 0.9327], ["Cl", "8j", -0.0221, 0.2489, 0.2868]], "relaxed_in": "r²SCAN+U+rVV10 (U = 2.5 eV on Fe)", "starting_structure": "a calculated one from the Alexandria database"}, "values": {"neel_temperature_K": null, "mean_field_temperature_K": 13, "curie_weiss_temperature_K": -11, "model_keeps_the_order": null, "magnon_bandwidth_meV": null, "mean_spins_with_what_they_induce_μB": {"Fe": 5.0}, "chief_couplings": [{"pair": "Fe–Fe", "distance_Å": 4.65, "neighbours": 1, "spins": "opposed", "J_meV": -0.74}, {"pair": "Fe–Fe", "distance_Å": 5.22, "neighbours": 1, "spins": "parallel", "J_meV": 0.27}, {"pair": "Fe–Fe", "distance_Å": 5.73, "neighbours": 2, "spins": "half opposed", "J_meV": -0.23}, {"pair": "Fe–Fe", "distance_Å": 6.19, "neighbours": 4, "spins": "half opposed", "J_meV": 0.13}, {"pair": "Fe–Fe", "distance_Å": 7.11, "neighbours": 2, "spins": "half opposed", "J_meV": -0.11}, {"pair": "Fe–Fe", "distance_Å": 7.17, "neighbours": 2, "spins": "opposed", "J_meV": -1.13}, {"pair": "Fe–Fe", "distance_Å": 8.86, "neighbours": 2, "spins": "opposed", "J_meV": -0.03}]}, "ground_state": {"method": "r²SCAN+U+rVV10", "program": "dft", "energy_above_hull_meV_per_atom": 29, "magnetic_order": "antiferromagnetic"}, "notes_on_the_results": {"notes": ["They are fitted to E = −Σ J e·e over pairs of unit vectors, so a positive J favours parallel spins. There are 9 couplings, out to 8.9 Å, which take in those of longer bonds. Of the couplings, 2 are too small to tell from none, and taken as none. The fit has no separate term for one bond within that reach, at 8.54 Å, so its coupling is either missing or taken in by others. The fit misses the energies by 0.03 meV per spin, where those energies span 3.4 meV per spin. With only 7 of the couplings it misses by 0.04, so the others may be standing in for something else, and the results are rough.", "All of one atom's couplings add up to: Fe +3.33 meV. In such a sum each counts as positive where it favours this order. In the model, parallel spins lie 3.1 meV per spin above this order, with the structure held.", "Cooled in UppASD, the model ends in a spiral or canted state, 0.01 meV per spin below this order. That gain is 0.8% of the cooled state's energy. In that state the Fe–Fe pairs at 5.73 Å that are parallel in this order have a mean cosine of 0.00, and the Fe–Fe pairs at 6.19 Å that are opposed in this order have a mean cosine of 0.00. The gain is under twice what the fit misses its own energies by, so it doesn't show which state is really lower.", "In a classical Monte Carlo (UppASD) the cooled state orders at 5.5 K, against 13 K in mean field. Since that state isn't the collinear order that was calculated, only the mean-field figure, which is nearly the same for both, is given as a value. In one direction the order has next to no stiffness, so the Monte Carlo's figure depends much on the shape of the sample that was simulated, and isn't given as a value."]}, "run_times": {"this_property": ["r²SCAN+U+rVV10 single point, 17 runs (24 atoms, spin-polarised): from 9 s (18 k-points) to 22 s (16 k-points) on 16 vCPUs (Intel Xeon), summing to 4.2 min.", "r²SCAN+U+rVV10 single point, 2 runs (12 atoms, 36 k-points, spin-polarised): 28 to 38 s each on 4 vCPUs (Intel Xeon).", "UppASD, classical Heisenberg Monte Carlo temperature scan with the model's ground state and spin waves (4 spins and 28 couplings per cell, supercells of some thousands of spins): 3.0 min on 16 vCPUs (AMD EPYC).", "Together these used 2.0 vCPU-hours."]}}